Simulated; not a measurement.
{"formula": "Zr3Ti2Ge3", "space_group": "P6_3/mcm", "property": "optical response and colour of a metal", "method": {"name": "r²SCAN", "program": "dft", "known_error": "In our tests on 21 metals, its reflectance near 633 nm missed the measured one by 4 percentage points in the median, but by 19 to 28 in copper, TiN and AuAl₂, and in an earlier test by 38 in VN."}, "notes": ["The spectrum is that of independent particles, without local fields or spin–orbit coupling. The free electrons' damping isn't calculated, but taken as 0.1 eV. The transitions between bands are smeared by 0.1 eV, and their lifetimes, which would smooth peaks and dips, are left out.", "A reflectance is a flat surface's at normal incidence, and the colour is that of its mirror reflection in daylight. They and ε are means over polarisations. The film is free-standing and has that mean ε, and the sunlight is AM1.5G. The sphere is far smaller than the wavelength, and a value for a range is a mean over photon energy.", "The lowest plasmon is taken as the first energy at which ε₁ rises through zero with an ε₂ under 2, or under 5 if that zero is sharp. The strongest peak of energy loss can lie far higher. Over 8 eV ε₁ often grazes zero, so the plasmon can be many eV wide, and another zero could have counted. Its energy hasn't been tested against measurement."], "values": {"unscreened_plasma_energy_of_free_electrons_eV": 2.54, "least_unscreened_plasma_energy_over_polarisations_eV": 2.26, "polarisation_of_plasmon_and_onset": "along c", "lowest_plasmon_eV": 18.0, "interband_onset_eV": null, "reflectance_percent": {"450 nm": 47, "550 nm": 53, "633 nm": 53, "650 nm": 52}, "permittivity_at_633_nm": {"ε1": 8.8, "ε2": 24}, "interband_ε2": {"0.5 eV": 47, "0.75 eV": 33, "1 eV": 25, "1.25 eV": 20, "1.5 eV": 19, "2 eV": 25, "3 eV": 13, "5 eV": 11}, "colour_CIELAB": {"L*": 78, "a*": -3, "b*": 5, "C*": 6}, "sunlight_absorbed_by_an_opaque_piece_percent": 48, "daylight_through_a_10_nm_film_percent": 19, "width_of_hyperbolic_range_eV": 0.0, "absorption_of_a_small_sphere_in_water_um2_per_um3": {"400 to 700 nm": 14, "700 to 1350 nm": 4.8}, "mean_interband_ε2_from_800_to_2500_nm": 27}, "structure": {"cell": {"a": 7.882, "c": 5.393}, "sites": [["Zr", "6g", 0.2522, 0, 0.25], ["Ti", "4d", "1/3", "2/3", 0], ["Ge", "6g", 0.604, 0, 0.25]], "relaxed_in": "r²SCAN", "starting_structure": "a calculated one from the Open Quantum Materials Database"}, "ground_state": {"method": "r²SCAN", "program": "dft", "energy_above_hull_meV_per_atom": 0, "magnetic_order": "none"}, "notes_on_the_results": {"notes": ["The free electrons' plasma energy is 2.54 eV (2.3 across c and 3.0 along c). The plasmon is given for light polarised along c, where the crystal conducts best. That polarisation's ε₁ first rises through zero at 1.00 eV, but with an ε₂ of 20 that is too damped to count as a plasmon. The lowest zero that is sharp, or has little loss, is the plasmon at 18.00 eV.", "Up to 8 eV, the mean ε₂ of the transitions between bands has local peaks of 25 at 2.0 eV and 13 at 6.3 eV. For light polarised along c, the ε₂ of the transitions between bands is already over 1 at 0.3 eV, the lowest energy that is looked at, so no onset is given. A clear window, in which it stays under 1 just above the plasmon, is looked for only where the plasmon lies under 5 eV.", "At 633 nm, depending on the polarisation, it reflects 52% across c and 55% along c, a contrast of 3 points.", "The absorption of a small sphere of it in water has no strong, clear peak between 0.5 and 5 eV, but rises to 38 μm² per μm³ by 5 eV. The sphere's plasmon needs ε₁ near −3.5 and a small ε₂.", "From 4.94 eV to 5.46 eV, ε₁ is negative for one polarisation and positive for another, and that is the widest of several such stretches. But to count as hyperbolic it has to be larger in size than ε₂ in both, and no such range is 0.05 eV wide. Within that stretch it comes nearest at 5.16 eV, where ε is 2.3 + 11i across c and −1.4 + 10i along c."]}, "run_times": {"this_property": ["r²SCAN single point with independent-particle optics (16 atoms, 288 k-points, 239 bands, k·p interpolation between the k-points): 2.5 min on 4 vCPUs (AMD EPYC)."]}}